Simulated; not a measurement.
{"material": "amorphous Si₃₆N₃₅C₂₉ at 2.756 g/cm³", "nominal_atomic_percent": {"C": 29.0, "N": 35.0, "Si": 36.0}, "how_its_cells_were_made": "Learned potentials (NEPs) cooled 6 melts of about 100 atoms (starting temperature 4300 to 4600 K) at 9.4 to 150 K/ps, at the stated density. Of several coolings of each, the amorphous one of lowest energy was annealed by the learned potential PET-MAD. The amorphous ones were 6 from NEP89. VASP, in r²SCAN+rVV10 without spin, then relaxed each glass's atoms at 0 K. Springs hindered gas molecules from forming while it was hot. The density is an input. So fast a quench leaves far more dangling bonds than a real film has, and the composition may really crystallise or unmix.", "cell": "Number 5 of 6. One cell's values scatter about the glass's.", "atoms_in_the_cell": {"C": 28, "N": 34, "Si": 35}, "structure": {"method": "A learned potential's quench, last relaxed in r²SCAN+rVV10 by our DFT code.", "cubic_cell_side_angstrom": 10.266, "positions_angstrom": {"C": [[3.9, 7.69, 6.97], [5.02, 1.11, 7.24], [4.02, 9.32, 8.83], [5.0, 10.1, 6.69], [4.52, 0.2, 9.5], [0.34, 7.61, 0.97], [8.82, 6.16, 6.68], [2.98, 7.33, 8.14], [7.26, 6.87, 3.79], [0.0, 1.18, 5.32], [6.42, 1.95, 9.08], [7.34, 2.04, 0.09], [0.08, 1.81, 2.96], [4.56, 8.98, 7.54], [5.78, 10.26, 1.84], [5.56, 9.6, 5.4], [7.55, 4.28, 4.06], [0.56, 2.01, 4.23], [2.82, 0.11, 3.73], [2.23, 9.42, 4.38], [6.14, 8.37, 5.68], [6.99, 7.34, 5.2], [5.36, 1.12, 8.72], [3.06, 8.25, 9.18], [3.68, 0.86, 3.04], [7.49, 5.47, 3.86], [7.46, 6.73, 6.4], [10.1, 6.72, 2.18]], "N": [[5.38, 2.9, 2.06], [2.33, 10.13, 0.72], [8.31, 6.92, 9.48], [10.14, 1.29, 0.28], [5.35, 3.91, 7.32], [0.35, 5.67, 9.17], [2.79, 2.95, 6.06], [1.93, 2.65, 0.55], [4.75, 5.63, 2.29], [4.39, 4.21, 10.18], [5.64, 6.28, 8.77], [2.07, 5.25, 1.14], [2.6, 4.32, 8.47], [5.31, 2.64, 4.78], [4.6, 8.18, 3.37], [6.41, 7.61, 1.13], [9.19, 0.87, 8.01], [0.2, 3.38, 6.95], [0.39, 9.12, 9.26], [7.74, 2.59, 6.27], [8.12, 9.52, 10.16], [10.15, 7.68, 4.59], [1.1, 6.09, 6.62], [9.65, 4.04, 0.85], [7.51, 1.6, 3.29], [0.48, 8.97, 6.7], [0.59, 4.75, 4.47], [6.91, 4.96, 0.69], [9.37, 0.09, 4.75], [8.1, 4.18, 8.66], [3.01, 3.77, 3.41], [2.48, 6.57, 3.71], [8.37, 9.25, 2.59], [1.64, 1.25, 8.3]], "Si": [[4.55, 2.67, 6.33], [4.67, 4.82, 8.61], [8.88, 7.71, 3.19], [5.43, 4.41, 1.27], [3.07, 5.36, 2.61], [5.81, 7.34, 7.27], [6.94, 3.19, 7.76], [4.03, 0.24, 1.04], [0.41, 10.19, 7.92], [10.21, 4.88, 6.07], [6.57, 1.68, 1.8], [5.18, 9.83, 3.57], [5.67, 7.06, 2.61], [7.06, 2.67, 4.63], [1.65, 8.63, 0.14], [2.69, 4.05, 0.03], [0.35, 5.65, 0.74], [8.09, 3.8, 0.11], [9.0, 5.67, 8.49], [4.32, 2.63, 3.38], [9.35, 8.27, 10.03], [1.79, 2.85, 7.48], [1.54, 1.14, 10.07], [3.34, 7.83, 4.6], [8.7, 0.85, 9.72], [1.74, 5.9, 8.17], [8.89, 0.56, 3.21], [6.77, 6.49, 10.11], [0.27, 2.62, 1.3], [0.52, 9.51, 5.08], [1.78, 3.41, 4.58], [9.33, 2.0, 6.69], [7.16, 9.17, 1.27], [10.22, 7.37, 6.36], [0.78, 6.36, 3.73]]}}, "density": {"method": "It's an input.", "g_per_cm3": 2.76}, "pressure": {"method": "The static pressure at that density, in r²SCAN+rVV10 by our DFT code.", "known_error": "It was within 1.5 GPa of VASP's in 19 films. It depends on the quench, and isn't a prediction of a deposited film's stress.", "gpa": -5.0}, "thermal_conductivity": {"method": "Calculated by the harmonic theory of Allen and Feldman, in r²SCAN+rVV10 without spin, by our plane-wave PAW DFT code. That relaxed the cell's atoms again at its volume, to 0.003 eV/Å, and found its force constants by perturbation theory, at 500 eV and the k-point (¼, ¼, ¼). They were interpolated to 4×4×4 wavevectors, with the long-ranged forces of the Born charges. A mode's diffusivity sums its couplings to the others by the heat flux, and we gave that sum's delta function a Gaussian's standard deviation of 2 meV, which is four spacings of the lower half of the modes. The modes have Bose–Einstein statistics, and the structure is frozen at every temperature. Anharmonicity, the long free paths of sound waves, any electrons' heat and a film's interfaces are left out.", "known_error": "It failed its check, and can read far too low. For 17 films of silicon nitride, silicon and carbon at room temperature, it gave a median 0.7 of the measured value, and 0.4 to 1.0 for eight in ten. It told them apart no better than one constant does. Hydrogenated silicon came out at a third of the measured value, and a bulk diamond-like carbon at under a tenth. Three carbon films read 0.8 to 1.5 at room temperature, and 0.4 to 0.9 at 100 K.", "cautions": ["Some of these results are doubtful; see the notes after them."], "at_300_k_w_per_m_k": 1.37, "along_x_y_and_z_at_300_k_w_per_m_k": [1.35, 1.43, 1.34], "by_temperature_w_per_m_k": {"100 K": 0.486, "150 K": 0.806, "200 K": 1.05, "250 K": 1.24, "300 K": 1.37, "400 K": 1.55, "500 K": 1.65, "600 K": 1.71}, "notes_on_the_results": {"cautions": ["In this cell, halving or doubling the Gaussian changes the value at 100 K by 21%."]}}, "dielectric_response": {"method": "Perturbation theory in r²SCAN+rVV10 by our DFT code, on a shifted 2×2×2 mesh, with the ions' part from the harmonic modes at Γ. One soft mode can dominate that part in a cell.", "known_error": "These weren't checked against measurements, and defect levels in a quenched cell's gap can inflate them. In 16 cells the electronic constant was a median 7% above that of a method in VASP, and the static one 11%.", "electronic_dielectric_constant": 5.77, "static_dielectric_constant": 10.6, "mean_born_charges_e": {"C": -0.9, "N": -2.68, "Si": 3.32}}, "run_times": ["r²SCAN+rVV10 relaxation, perturbation theory with a field and Allen–Feldman sums in our DFT code (97 atoms): 1,066 s on 16 vCPUs (AMD EPYC)."]}